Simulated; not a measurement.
{"film": "amorphous In–Ga–Zn oxide (In:Ga:Zn = 4:1:1)", "defect": "one added H", "series": "Added H atoms in amorphous In–Ga–Zn oxide (In:Ga:Zn = 4:1:1), from site to site", "method": "Plane-wave PAW DFT in our DFT code, at the one k-point (¼, ¼, ¼) and at the film's own fixed lattice. r²SCAN found the structures, with the middle of a smooth cutoff at 330 eV in the searches and then at 540 eV. HSE06, DD-PBE0 and HISS are single points at those structures, at 510 eV. DD-PBE0 has 1/ε∞ = 0.257 of exact exchange, by the film's calculated ε∞, and HISS is a double range-separated hybrid. An even number of electrons was relaxed without spin, and then tested for a lower magnetic state in r²SCAN, but in the hybrids only at saddles with a narrow gap. \"HSE06, relaxed\" is no single point, but has each structure converged again in HSE06. At each charge DFT relaxed starting structures about the site, and for a full shell that stayed there a learned potential proposed more. The lowest form at the site was taken, which needn't be the lowest in the cell. Where hops were searched, it then settled, step by step, into any lower minimum that it reaches with its electrons kept, either over less than 0.2 eV or, if that minimum is no hop away, by a way no higher than its lowest hop. Values are for the settled form unless they say otherwise. H was searched throughout one sphere, of radius 3.5 Å about an O, so its forms lie at different places. At +1 it's a hydroxyl. At −1 it was searched as H⁻ on metal, and separately as a hydroxyl beside two electrons that metals trap within 4.2 Å of the H, and a level takes the lower of those in each method unless it says otherwise. That second search mostly began by drawing two metals together as the O between them made way. It had no learned potential, hops or settling, so how fast its form arises is unknown, and charge 0 wasn't started from it. A formation energy has the Fermi level at the conduction edge, counts O from ½O₂ and H from ½H₂ at rest, and has Kumagai and Oba's correction for a charge's images. A level (q/q′) is the Fermi level at which those charges tie. Levels are counted from the same method's conduction edge in the perfect cell, with its atoms at rest, so a negative one is in the gap and a positive one in the band. That edge is at Γ, from a 2×2×2 mesh. Electrons that spread over more than a quarter of the atoms are the band's, and give no value. Atoms' shares and charges, lengths and harmonic wavenumbers are r²SCAN's. A free energy adds the ideal gas and three modes for each atom that comes or goes, and no other change in the film's vibrations or edges. To see whether the glass itself had relaxed, each full shell's form was undone, with any missing O put back in the best of up to 25 holes. A form one hop away wasn't, and may include such a gain. It's the end of one of the lowest few hops, and others may end lower. In, Ga and Zn count as bonded to O within 2.65, 2.35 and 2.5 Å, and to H within 2.45, 2.2 and 2.25. A bond to O is broken or made if it passes that by 0.15 Å on both sides. Coordinates are in Å from the O, the vacant site, the H or the middle of two H.", "film's_making": "The film is modelled by 7 cubic, periodic and stoichiometric cells of 174 atoms, with no surface and no hydrogen of their own. A learned potential cooled each from a melt, at 10 K/ps from 1,900 to 700 K, at no pressure. 1 more of this film's cells was dropped for beginning to crystallise. r²SCAN relaxed the cells to zero pressure, though a cube keeps a shear stress of about 1 GPa, and aged them: it put a vacancy (neutral, and +2) or a proton at each O, or a hydride beside each metal atom, relaxed, undid that and relaxed again, and kept any form that was over 0.04 eV lower with no O–O or metal–metal bond. A wider search can still find lower ones. A sputtered or ALD film isn't made so, and its structure may differ.", "known_errors": "At 34 sites r²SCAN's search was repeated with twice the effort and another seed. Of their 60 forms, 49 kept their energy within 0.05 eV. Seven came out lower, by up to 0.4 eV (about 30% of r²SCAN's gap), and four higher, by up to 0.75. Forms in five compositions were relaxed again in cells eight times as large, in r²SCAN at the lower cutoff and with no new search. Some bare vacancies then gave their electrons to the band, and fell by 0.4 to 1.5 eV (30% of r²SCAN's gap or more), so the small cell can hold forms that a film wouldn't. They were all three neutral ones whose filled level lay within 0.3 eV of the conduction edge, three of 13 from there to 0.7, and seven of nine at +1 within 0.6, but none of 13 deeper forms. With electrons kept at the defect, 39 levels moved by 0.05 eV (root mean square; 4% of that gap), and 81 formation energies by 0.06, but 20 others, in which more than five atoms move over 0.5 Å, by 0.18 (15%). At the same structures, 16 r²SCAN levels differed in VASP by 0.04 eV, and 40 formation energies by 0.07 (root mean squares; 3 and 5% of the gap). From each method's conduction edge, 29 levels lay on average 0.57 eV higher in r²SCAN than in the RPA with G₀W₀'s edge, and 0.40 higher in HSE06 (19 and 14% of G₀W₀'s gap). DD-PBE0's and HISS's differed from the RPA's by 2 and 5% of it (root mean squares), though their gaps are 17% wider. Those tests were made before the hydroxyl was searched at −1. With about twice the starts its energy stayed within 0.05 eV at 17 of 24 sites, fell at six, by up to 0.3 eV (about 25% of r²SCAN's gap), and rose at one, by 0.4. A site then also starts from the whole cell's other minima, which lowered about one in eight, by a median of 0.3 eV and up to 1.2. Others may be missed by as much. In cells eight times as large, 20 forms with two electrons trapped beside one H were relaxed again too. Five of the nine whose filled level lay over r²SCAN's conduction edge or within 0.3 eV of it gave them to the band, but none of 11 deeper ones. With their electrons kept, their levels moved by 0.05 eV (root mean square; 3% of r²SCAN's gap). With the hydroxyl, 13 r²SCAN levels differed in VASP by 0.02 eV (2% of the gap), and 11 lay on average 0.57 eV over the RPA's, HSE06's 0.36 over, DD-PBE0's 0.04 under and HISS's 0.06 over (19, 12, 1 and 2% of G₀W₀'s gap). The correction for images puts its whole charge at the H, which by a model of two point charges lowers its level by about 0.02 eV.", "lab_check": "We found no measured thermodynamic level or formation energy of this defect in an amorphous film, so those and their trends with composition are unchecked. r²SCAN and HSE06 make H a shallow donor in crystalline ZnO, In₂O₃ and β-Ga₂O₃, as H or muonium is observed to be, while DD-PBE0 and HISS put its (+1/−1) level 0.3 eV under β-Ga₂O₃'s conduction edge. In dense amorphous InGaZnO₄ each method makes the lowest H⁺ stabler than the lowest H⁻ up to the conduction edge, in all eight cells, and in HSE06 no neutral atom was stable at any of 58 sites, as measured carriers and muons imply. A hydroxyl beside two trapped electrons, which was searched after that check, is stabler than the cell's lowest H⁺ at the edge in one of them in DD-PBE0 and HISS, and in none in r²SCAN or HSE06. With no bar set, H⁻'s filled level there (at the 50 or so sites where it stood out from the valence band) was on average 27% shallower in HSE06 than a measured state that grows with H but may be OH's, and 3 to 6% deeper in HISS and DD-PBE0. Five of hydrogen's harmonic wavenumbers in crystalline ZnO and In₂O₃ were 5.3% from measured ones in r²SCAN (root mean square, with the stretches' anharmonicity taken out), which just misses our bar of 5%. HSE06's gap of amorphous InGaZnO₄ is 21% under measured ones, and DD-PBE0's and HISS's are 8 to 9% over.", "cell": {"atoms": "In48 Ga12 Zn12 O102", "side_Å": 13.18, "film's_density_g/cm³": 6.37}, "site": "cell 3, site 84, an O that was chosen at random, apart from its cell's others", "cell's_gap_eV": {"r²SCAN": 1.34, "HSE06": 2.36, "DD-PBE0": 3.12, "HISS": 3.26, "HSE06, relaxed": 2.43}, "calculated_static_permittivity_in_the_correction": 14.0, "charges": [{"charge": "+1", "starting_structures": "55, of which 13 went to another place or bonding", "hydrogen_is": "a hydroxyl", "hydrogen": [{"nearest_O_Å": 0.992, "next_O_Å": 1.8, "between_those_O_Å": 2.79, "nearest_O's_metals": "Zn at 2.02 Å (4 O), In at 2.25 Å (5 O), In at 2.40 Å (5 O)", "Bader_charge_e": 0.61}], "from_the_chosen_site_Å": 3.49, "film's_change": {"furthest_move": "O by 1.05 Å", "move_over_0.5_Å": "5 O and 2 In", "bonds_broken": "4 In–O", "bonds_made": "3 In–O"}, "atoms_within_3.5_Å_xyz": "H 0.00 0.00 0.00; O 0.60 -0.79 0.10; O -0.85 1.58 -0.13; Zn -0.17 -1.98 1.54; O -1.32 -0.54 -2.19; In 0.13 -1.94 -1.77; Ga -1.38 1.25 -1.88; In 2.45 0.54 0.86; O 2.14 1.92 -0.58; In -1.94 1.66 1.58; O 0.10 1.85 2.39; O -2.00 -2.26 1.09; In 0.51 3.18 -0.55; O 2.05 -0.48 2.59; O -3.30 0.37 0.46; O -0.09 2.43 -2.46; O -2.03 -0.13 2.82", "H's_wavenumbers_cm⁻¹": [3214, 1081, 999], "formation_energy_eV": {"r²SCAN": -1.19, "HSE06": -1.1, "DD-PBE0": -0.78, "HISS": -0.88, "HSE06, relaxed": -1.04}, "of_which_the_images'_correction_in_r²SCAN_eV": 0.04, "a_lower_form_one_hop_away": {"hop": "the proton moves to another O", "barrier_in_r²SCAN_eV": 0.58, "formation_energy_eV": {"r²SCAN": -1.29, "HSE06": -1.11, "DD-PBE0": -0.79, "HISS": -0.81, "HSE06, relaxed": -1.07}}}, {"charge": "0", "searched_without": "any start from the hydroxyl beside trapped electrons, which with one electron may be a form too, and the lowest", "starting_structures": "2, of which 1 trapped their charge elsewhere in the film and 1 gave electrons to the conduction band", "no_form": "r²SCAN found none here, and the hybrids weren't tried."}, {"charge": "−1", "searched_as": "H⁻ on metal", "starting_structures": "45, of which 3 went to another place or bonding and 8 gave electrons to the conduction band", "hydrogen_is": "H on metal", "hydrogen": [{"nearest_O_Å": 2.786, "its_metals": "In at 1.85 Å (4 O), In at 2.09 Å (5 O)", "Bader_charge_e": -0.48}], "from_the_chosen_site_Å": 3.25, "film's_change": {"furthest_move": "O by 1.43 Å", "move_over_0.5_Å": "2 O", "bonds_broken": "3 In–O", "bonds_made": "1 In–O and 1 Ga–O"}, "atoms_within_3.5_Å_xyz": "H 0.00 0.00 0.00; In 0.89 0.10 -1.62; In -1.39 0.22 1.55; O -2.27 1.60 0.24; O -0.25 -1.27 2.50; O 2.27 1.51 -0.80; O 0.39 -1.87 -2.12; O -2.63 -1.19 0.12; In -1.34 -2.33 -1.06; In 1.80 1.97 1.27; O -0.21 2.03 2.18; O -1.89 -0.41 -2.53; O 2.41 0.12 2.26; Zn -1.00 3.13 0.71; O 0.36 1.55 -2.98; Ga 1.55 -1.38 2.81", "H's_wavenumbers_cm⁻¹": [1468, 636, 598], "formation_energy_eV": {"r²SCAN": 1.03, "HSE06": 0.86, "DD-PBE0": 0.52, "HISS": 0.39, "HSE06, relaxed": 0.82}, "of_which_the_images'_correction_in_r²SCAN_eV": 0.11, "to_add_for_a_free_energy_eV": {"for its H, against 0.05 bar of H₂": {"100 °C": 0.28}}}, {"charge": "−1", "searched_as": "a hydroxyl beside two trapped electrons", "starting_structures": "101, of which 52 gave electrons to the conduction band, 10 trapped their charge elsewhere in the film and 4 went to another place or bonding", "hydrogen_is": "a hydroxyl", "hydrogen": [{"nearest_O_Å": 0.98, "next_O_Å": 1.79, "between_those_O_Å": 2.61, "nearest_O's_metals": "In at 2.13 Å (5 O), In at 2.37 Å (5 O), In at 2.45 Å (6 O)", "Bader_charge_e": 0.57}], "trapped_electrons": {"of_the_highest_filled_level": "In with 4 O has 20% (and gains 0.59 e), In with 5 O has 17% (and gains 0.42 e)", "closest_of_those_metals": "In–In at 2.82 Å, against 3.52 in the perfect film"}, "from_the_chosen_site_Å": 2.97, "film's_change": {"furthest_move": "O by 3.26 Å", "move_over_0.5_Å": "3 O and 1 In", "bonds_broken": "5 In–O and 2 Zn–O", "bonds_made": "4 In–O, 1 Ga–O and 1 Zn–O"}, "atoms_within_3.5_Å_xyz": "H 0.00 0.00 0.00; O 0.72 -0.58 0.32; O -1.58 0.61 0.57; In -0.83 -0.70 2.10; Zn -0.32 2.22 1.06; In 1.78 -0.86 -1.51; O 0.48 1.15 2.53; In -2.62 -0.47 -1.01; O -1.18 -1.38 -2.25; In 2.41 0.83 1.41; O -1.94 -2.14 0.42; O 1.08 0.60 -2.75; O 1.50 2.63 0.41; O 3.11 0.58 -0.67; In 1.88 2.21 -1.62; In -0.58 -3.22 -0.80", "H's_wavenumbers_cm⁻¹": [3418, 1051, 818], "trapped_electrons'_Kohn–Sham_level_eV": {"r²SCAN": -0.31, "HSE06": -0.88, "DD-PBE0": -1.59, "HISS": -1.42, "HSE06, relaxed": -1.02}, "formation_energy_eV": {"r²SCAN": 0.82, "HSE06": 0.59, "DD-PBE0": 0.27, "HISS": 0.31, "HSE06, relaxed": 0.55}, "of_which_the_images'_correction_in_r²SCAN_eV": 0.12, "to_add_for_a_free_energy_eV": {"for its H, against 0.05 bar of H₂": {"100 °C": 0.44}}, "relaxed_at_+1,_in_r²SCAN_at_the_lower_cutoff": {"over_the_form_given_at_+1_eV": 1.56, "film's_furthest_atom_from_its_first_place_Å": 2.68}}], "level_(+1/−1)_from_the_conduction_edge_eV": {"r²SCAN": 1.0, "HSE06": 0.85, "DD-PBE0": 0.52, "HISS": 0.59, "HSE06, relaxed": 0.79}, "that_level_with_each_form_at_−1_eV": {"searched as H⁻ on metal": {"r²SCAN": 1.11, "HSE06": 0.98, "DD-PBE0": 0.65, "HISS": 0.63, "HSE06, relaxed": 0.93}, "searched as a hydroxyl beside two trapped electrons": {"r²SCAN": 1.0, "HSE06": 0.85, "DD-PBE0": 0.52, "HISS": 0.59, "HSE06, relaxed": 0.79}}, "that_level_with_the_lower_forms_one_hop_away_eV": {"r²SCAN": 1.05, "HSE06": 0.85, "DD-PBE0": 0.53, "HISS": 0.56, "HSE06, relaxed": 0.81}, "stable_charge_at_the_conduction_edge,_before_any_hop": {"r²SCAN": "+1", "HSE06": "+1", "DD-PBE0": "+1", "HISS": "+1", "HSE06, relaxed": "+1"}, "those_methods_agree_on_it": true, "repeats": [{"method": "Exact exchange with RPA correlation in our DFT code, on r²SCAN's orbitals, with a screening cutoff of 200 eV and at the same k-point and structures. The program warns of so coarse a mesh, but in one InGaZnO₄ cell a 2×2×2 one moved a level and two barriers by under 0.01 eV (about 1% of a barrier). The gap and the edge are G₀W₀'s, on r²SCAN, with a 2×2×2 mesh and a screening cutoff of 100 eV, and the images' correction is r²SCAN's.", "cell's_gap_eV": 2.68, "level_(+1/−1)_with_the_first_form_at_−1,_from_the_conduction_edge_eV": 0.56}], "notes": ["In the second form at −1, the film doesn't go back once the defect is undone, but in r²SCAN stays 1.08 eV over where it began."], "note_on_the_runs": "A run of rough relaxations has up to four, with the time of all and the steps of the longest.", "run_times": ["rough r²SCAN relaxations of a search, in our DFT code, 32 runs (174 to 175 atoms): 46 to 595 s each on 8 vCPUs (AMD EPYC, Intel Xeon).", "relaxations with a learned potential, and not DFT, 2 runs (175 atoms): 7 s each on one shared H100.", "r²SCAN relaxation and single point, in our DFT code, 7 runs (174 to 175 atoms): 202 to 796 s each on 8 vCPUs (AMD EPYC, Intel Xeon).", "single points in HSE06, DD-PBE0, HISS, with the search for lower states, in our DFT code, 3 runs (174 to 175 atoms): 44 to 54 s each on one H200.", "HSE06 relaxation and single point, in our DFT code, 3 runs (174 to 175 atoms): 23 to 34 s each on one H200.", "r²SCAN force constants by finite differences, in our DFT code, 3 runs (175 atoms): 247 to 1,336 s each on 8 vCPUs (AMD EPYC, Intel Xeon).", "the molecule H₂ in each method, in our DFT code (2 atoms): 136 s on one H200.", "rough r²SCAN relaxations of a search, in our DFT code, 28 runs (174 to 175 atoms): 147 to 3,693 s each on 4 vCPUs (AMD EPYC, Intel Xeon).", "single points in HSE06, DD-PBE0, HISS, with the search for lower states, in our DFT code (175 atoms): 67 s on one H100.", "HSE06 relaxation and single point, in our DFT code (175 atoms): 26 s on one H100.", "single point with r²SCAN, then GW, in our DFT code (174 atoms): 42 s on one H200.", "single point with r²SCAN, then the RPA, in our DFT code, 2 runs (175 atoms): 102 to 103 s each on one H200.", "single points in r²SCAN, HSE06, DD-PBE0, HISS, with the search for lower states, in our DFT code (174 atoms): 149 s on one H200.", "single points in HSE06, with the search for lower states, in our DFT code (174 atoms): 43 s on one H200."]}